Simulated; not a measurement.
{"series": "Ti(CH3)Cl3* + AlI2* → Ti(CH3)Cl2* + AlClI2*, on the clean faces of conductors", "what_changes": "the face", "about": "These values are gathered from the members' own records, and the series may have further members that aren't given here. A pair of members is compared in the methods that have both. The methods disagree on it if two put it in opposite orders, each by more than any stated margin, and it's otherwise too close to tell if one is within that margin. Signs are counted likewise. A percentage is null where the mean size is within the margin. Agreement between methods doesn't show that they're right.", "quantities": [{"quantity": "the reaction's energy, in eV", "methods_and_checks": ["Plane-wave PAW DFT. rev-vdW-DF2 made the structures and vibrations, from starts that learned potentials proposed, and r²SCAN+rVV10, optB88-vdW and RPBE are single points on those structures. optB88-vdW is close kin to rev-vdW-DF2, so their agreement shows little, and RPBE has no dispersion, so it binds large fragments too weakly. A star marks what is adsorbed. Each fragment is alone in its cell on a clean face, where a film that grows is crowded and rough. Energies are electronic, with no zero-point energy unless they say so. Against 9 binding energies of H, O and small molecules on Ru, Rh and Ir, derived from measurements, the mean absolute error was 0.33 eV (29% of the mean size) in rev-vdW-DF2, 0.49 (43%) in r²SCAN+rVV10, 0.33 (29%) in optB88-vdW and 0.29 (25%) in RPBE. In rev-vdW-DF2, all of them were too strong. RPBE's error is mostly that of NH₃ and two alkanes, which it binds too weakly or not at all. In rev-vdW-DF2, 7 differences between them of over 0.2 eV (0.61 on average) were 25% off, and 100% had the right sign. So rev-vdW-DF2 missed our pass mark (0.2 eV and 25%, with differences under 50% off and 85% right in sign). Trends between faces are barely tested. No measured case had a halogen, a precursor or a large ligand, or was on Mo or a compound. In all 26 whole reactions that were checked against tabulated enthalpies (of metal halides, carbonyls and RuO₄), all four methods put the way from the gaseous precursor to the film too far uphill, by a mean 1.6 to 1.9 eV a molecule (47% to 57% of the mean size). Their spread doesn't show this error, and how it's shared among the steps is unknown."], "members": [{"member": "Al₃Ti(110)", "note": "Ti(CH3)Cl2* has a moment in r²SCAN+rVV10 that differs from rev-vdW-DF2's by over 2 μB, so that energy may include the slab's own magnetism.", "rev-vdW-DF2": 0.28, "r²SCAN+rVV10": 0.18, "optB88-vdW": 0.28, "RPBE": 0.21}, {"member": "γ-TiAl(110)", "note": "Ti(CH3)Cl2* has a moment, but r²SCAN+rVV10 would make the whole slab a magnet. So that method ran without spin, and its energy includes rev-vdW-DF2's change with spin, of -0.01 eV. Ti(CH3)Cl2* has a moment in RPBE that differs from rev-vdW-DF2's by over 2 μB, so that energy may include the slab's own magnetism.", "rev-vdW-DF2": 0.39, "r²SCAN+rVV10": 0.45, "optB88-vdW": 0.39, "RPBE": 0.3}], "agreement": {"margin": 0.05, "all methods but RPBE": {"on_each_member's_sign": {"agree": 2, "disagree": 0}, "on_each_pair's_order": {"agree": 1, "disagree": 0}}, "all methods": {"on_each_member's_sign": {"agree": 2, "disagree": 0}, "on_each_pair's_order": {"agree": 1, "disagree": 0}}, "r²SCAN+rVV10 against rev-vdW-DF2": {"on_each_member's_sign": {"agree": 2, "disagree": 0}, "on_each_pair's_order": {"agree": 1, "disagree": 0}, "mean_difference": -0.02, "mean_absolute_difference_as_percent_of_the_mean_size": 23.9, "mean_absolute_difference_in_changes_between_members_as_percent_of_their_mean_size": 145.5}, "optB88-vdW against rev-vdW-DF2": {"on_each_member's_sign": {"agree": 2, "disagree": 0}, "on_each_pair's_order": {"agree": 1, "disagree": 0}, "mean_difference": 0.0, "mean_absolute_difference_as_percent_of_the_mean_size": 0.0, "mean_absolute_difference_in_changes_between_members_as_percent_of_their_mean_size": 0.0}, "RPBE against rev-vdW-DF2": {"on_each_member's_sign": {"agree": 2, "disagree": 0}, "on_each_pair's_order": {"agree": 1, "disagree": 0}, "mean_difference": -0.08, "mean_absolute_difference_as_percent_of_the_mean_size": 23.9, "mean_absolute_difference_in_changes_between_members_as_percent_of_their_mean_size": 18.2}}}, {"quantity": "the barrier, as the rise from the reactants to the highest of them, the top and the products, in eV", "methods_and_checks": ["Plane-wave PAW DFT. rev-vdW-DF2 made the structures and vibrations, from starts that learned potentials proposed, and r²SCAN+rVV10, optB88-vdW and RPBE are single points on those structures. optB88-vdW is close kin to rev-vdW-DF2, so their agreement shows little, and RPBE has no dispersion, so it binds large fragments too weakly. A star marks what is adsorbed. Each fragment is alone in its cell on a clean face, where a film that grows is crowded and rough. Energies are electronic, with no zero-point energy unless they say so. Against 15 barriers of small molecules on Ru, Rh, Ir and NiAl, derived from measurements (three are those of functionals that match molecular beams, one of them RPBE), the mean absolute error was 0.41 eV (46% of the mean size) in rev-vdW-DF2, 0.50 (55%) in r²SCAN+rVV10, 0.35 (39%) in optB88-vdW and 0.16 (18%) in RPBE. On average rev-vdW-DF2 put the 7 from the gas 0.56 eV (77%) too low, the 5 splittings on the surface 0.29 eV (31%) too low and the 3 recombinations 0.28 eV (22%) too high. In rev-vdW-DF2, 29 differences between them of over 0.2 eV (0.87 on average) were 58% off, and 86% had the right sign. So rev-vdW-DF2 missed our pass mark (0.2 eV and 25%, with differences under 50% off and 85% right in sign). RPBE met it. Trends between faces are barely tested. No measured case had a halogen, a precursor or a large ligand, or was on Mo or a silicide. In all 26 whole reactions that were checked against tabulated enthalpies (of metal halides, carbonyls and RuO₄), all four methods put the way from the gaseous precursor to the film too far uphill, by a mean 1.6 to 1.9 eV a molecule (47% to 57% of the mean size). Their spread doesn't show this error, and how it's shared among the steps is unknown."], "members": [{"member": "Al₃Ti(110)", "note": "Ti(CH3)Cl2* has a moment in r²SCAN+rVV10 that differs from rev-vdW-DF2's by over 2 μB, so that energy may include the slab's own magnetism. The top has a moment in r²SCAN+rVV10 that differs from rev-vdW-DF2's by over 2 μB, so that energy may include the slab's own magnetism.", "rev-vdW-DF2": 0.45, "r²SCAN+rVV10": 0.41, "optB88-vdW": 0.43, "RPBE": 0.54}, {"member": "γ-TiAl(110)", "note": "Ti(CH3)Cl2* has a moment, but r²SCAN+rVV10 would make the whole slab a magnet. So that method ran without spin, and its energy includes rev-vdW-DF2's change with spin, of -0.01 eV. Ti(CH3)Cl2* has a moment in RPBE that differs from rev-vdW-DF2's by over 2 μB, so that energy may include the slab's own magnetism. The top has a moment, but r²SCAN+rVV10 would make the whole slab a magnet. So that method ran without spin, and its energy includes rev-vdW-DF2's change with spin, of -0.00 eV. The top has a moment in RPBE that differs from rev-vdW-DF2's by over 2 μB, so that energy may include the slab's own magnetism.", "rev-vdW-DF2": 0.44, "r²SCAN+rVV10": 0.5, "optB88-vdW": 0.43, "RPBE": 0.54}], "agreement": {"margin": 0.05, "all methods but RPBE": {"on_each_member's_sign": {"agree": 2, "disagree": 0}, "on_each_pair's_order": {"agree": 0, "disagree": 0, "too_close_to_tell": 1}}, "all methods": {"on_each_member's_sign": {"agree": 2, "disagree": 0}, "on_each_pair's_order": {"agree": 0, "disagree": 0, "too_close_to_tell": 1}}, "r²SCAN+rVV10 against rev-vdW-DF2": {"on_each_member's_sign": {"agree": 2, "disagree": 0}, "on_each_pair's_order": {"agree": 0, "disagree": 0, "too_close_to_tell": 1}, "mean_difference": 0.01, "mean_absolute_difference_as_percent_of_the_mean_size": 11.2, "mean_absolute_difference_in_changes_between_members_as_percent_of_their_mean_size": null}, "optB88-vdW against rev-vdW-DF2": {"on_each_member's_sign": {"agree": 2, "disagree": 0}, "on_each_pair's_order": {"agree": 0, "disagree": 0, "too_close_to_tell": 1}, "mean_difference": -0.015, "mean_absolute_difference_as_percent_of_the_mean_size": 3.4, "mean_absolute_difference_in_changes_between_members_as_percent_of_their_mean_size": null}, "RPBE against rev-vdW-DF2": {"on_each_member's_sign": {"agree": 2, "disagree": 0}, "on_each_pair's_order": {"agree": 0, "disagree": 0, "too_close_to_tell": 1}, "mean_difference": 0.095, "mean_absolute_difference_as_percent_of_the_mean_size": 21.3, "mean_absolute_difference_in_changes_between_members_as_percent_of_their_mean_size": null}}}]}